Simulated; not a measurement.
{"formula": "Fr3Am2Cl8", "space_group": "P-1", "property": "relaxed structure and formation energy", "method": {"name": "r²SCAN+rVV10", "program": "dft", "known_error": "On compounds of Pa to Cm in our tests, with or without rVV10, it missed over 50 measured formation enthalpies by 0.07 to 0.08 eV per atom and 147 volumes by 2.2% on average."}, "notes": ["DFT took every step of the relaxation. No distortion of lower symmetry was looked for, except any that an order of spins or orbitals brings, so the crystal may be unstable against one.", "The values with spin–orbit coupling rest on a further run, with no atom moved and the spins started along c. All the others leave it out. With Pa to Cm we haven't tested the coupling's effect on the formation energy against measurement, and it can differ much between functionals and between programs.", "The hull is built from a list of measured and predicted phases of these elements, in the same method. Most of those were relaxed by a learned potential and then loosely by DFT, which in a few left the potential's cell as it was.", "The density takes Am's mass number as 243.", "A label such as Fr1 counts that element's sites, in the structure's order.", "Nearly all the compounds of Am and Fr from which the hull is built are copies of like elements' compounds, so a missing competing phase is likelier than usual.", "A partly filled 5f shell has several states in r²SCAN, and a calculation can end in one that is up to 0.1 eV per atom above the lowest, with another gap and another ranking of the magnetic orders. In our tests, r²SCAN's volumes for metals with moments on americium ran from 4 to 15% too large. In our tests against measurement, r²SCAN bound trivalent americium too weakly, by about 0.8 eV for each Am atom, and tetravalent by 0.4. So it can make americium divalent where it really isn't.", "The moments on americium are the spins alone, without the orbital moment. In trivalent americium, the usual kind, the orbital moment cancels the spin, so americium may really have no moment.", "Francium and americium have no stable isotopes, so this crystal is radioactive.", "Without a U, r²SCAN+rVV10 can turn an insulating oxide or halide with moments into a metal.", "r²SCAN+rVV10 can give a metal moments that are too large, or that the real one lacks, and can choose the wrong order."], "caution": "Some of these results are doubtful; see the notes after them.", "values": {"formation_energy_eV_per_atom": -2.392, "energy_above_hull_meV_per_atom": 35, "band_gap_eV": 0.0, "states_at_fermi_level_per_eV_per_atom": 0.57, "unenhanced_sommerfeld_coefficient_mJ_per_K2_per_mol_of_atoms": 1.35, "density_g_per_cm3": 5.09, "volume_Å3_per_atom": 36.14, "magnetic_order": "ferromagnetic", "kind_of_order_is_decided_in_this_method": false, "net_moment_μB_per_formula_unit": 13.0, "formation_energy_with_spin_orbit_eV_per_atom": -2.39, "band_gap_with_spin_orbit_eV": 0.0, "states_at_fermi_level_with_spin_orbit_per_eV_per_atom": 0.71, "dimensions_of_bonding": 3, "is_polar": false, "nearest_neighbours_Å": {"Am–Cl": 2.76, "Fr–Cl": 3.37}, "neighbours": {"Fr1": "6 Cl (2 at 3.37, 2 at 3.52 and 2 at 3.67 Å)", "Fr2": "9 Cl at 3.44 to 4.32 Å", "Am": "6 Cl at 2.76 to 2.86 Å [AmCl₆ octahedron, angles 78 to 103°]", "Cl1": "2 Am at 2.79 and 2.82 Å (100° apart) and 2 Fr at 3.52 and 4.32 Å", "Cl2 and Cl4": "1 Am at 2.76 to 2.77 Å and 4 Fr at 3.37 to 3.97 Å", "Cl3": "2 Am at 2.77 and 2.86 Å (100° apart) and 2 Fr at 3.44 and 3.65 Å"}, "lowest_mixture_of_other_formulas": [{"formula": "Am2Cl5", "space_group": "C2/c", "share_of_atoms": 0.538, "formation_energy_eV_per_atom": -2.565, "structure_is_by_analogy": true}, {"formula": "FrCl", "space_group": "Pm-3m", "share_of_atoms": 0.462, "formation_energy_eV_per_atom": -2.266, "structure_is_by_analogy": true}], "energy_above_that_mixture_meV_per_atom": 35}, "structure": {"cell": {"a": 7.293, "b": 7.25, "c": 10.212, "alpha": 113.13, "beta": 91.1, "gamma": 106.84}, "sites": [["Fr", "1a", 0, 0, 0], ["Fr", "2i", 0.3998, 0.756, 0.1746], ["Am", "2i", 0.2494, 0.4899, 0.61], ["Cl", "2i", 0.0407, 0.7658, 0.6327], ["Cl", "2i", 0.0988, 0.3527, 0.8142], ["Cl", "2i", 0.4859, 0.2459, 0.4978], ["Cl", "2i", 0.5315, 0.7497, 0.8478]], "relaxed_in": "r²SCAN+rVV10", "before_relaxation": {"source": "a guess, made by putting other elements into another crystal's structure, with its cell estimated from like compounds, by learned potentials and a fit to DFT's volumes", "space_group": "P-1", "cell": {"a": 7.322, "b": 8.356, "c": 10.077, "alpha": 110.74, "beta": 90.94, "gamma": 112.95}, "sites": [["Fr", "1a", 0, 0, 0], ["Fr", "2i", 0.4643, 0.8716, 0.2294], ["Am", "2i", 0.2397, 0.4777, 0.6145], ["Cl", "2i", 0.0433, 0.7181, 0.6501], ["Cl", "2i", 0.0595, 0.2478, 0.7564], ["Cl", "2i", 0.4857, 0.2874, 0.5128], ["Cl", "2i", 0.491, 0.7477, 0.8686]]}}, "notes_on_the_results": {"notes": ["The states at the Fermi level are averaged over about 0.1 eV. Its bands overlap so little that this average may be what gives it most of them, so they and the Sommerfeld coefficient are only rough.", "The crystal's relaxation moved far from the starting structure.", "Through its 6 Cl, Am shares edges with 2 Am. That count leaves out Fr.", "The formation energy is relative to bcc Fr (a calculated form, as the solid has never been made), double hcp Am (antiferromagnetic in r²SCAN+rVV10, unlike the real metal) and Cl₂ molecules.", "Another structure of this formula, one built by analogy with a form of Cs₃Pu₂Cl₈, in space group P-1 too, lies 3 meV per atom above the crystal, which counts as a tie, and its volume is about 3% larger.", "The magnetic order is undecided, since the lowest states are too close to rank with confidence.", "Any gap is under 0.05 eV, as the valence and conduction bands touch or nearly do. DFT can miss strong correlation in the 5f bands of americium, so the real states at the Fermi level may be quite different."]}, "run_times": {"relaxation_and_ground_state": ["r²SCAN+rVV10 single point, 28 runs (spin-polarised): from 37 s (26 atoms, 40 k-points, light settings) to 3.0 min (26 atoms, 36 k-points, light settings) on 16 vCPUs, summing to 38 min.", "r²SCAN+rVV10 relaxation, 5 runs (spin-polarised): from 7.2 min (13 atoms, 90 k-points, 3 steps) to 57 min (13 atoms, 90 k-points, 30 steps) on 16 vCPUs (Intel Xeon), summing to 97 min.", "r²SCAN+rVV10 single point with band energies, 2 runs (13 atoms, 224 k-points, spin-polarised): 1.9 min (bands at 7 k-points) and 2.6 min (bands at 292 k-points) on 16 vCPUs (AMD EPYC).", "r²SCAN+rVV10 single point with density of states (13 atoms, 48 k-points, 384-point k-mesh for the density of states, spin-polarised): 3.4 min on 16 vCPUs (Intel Xeon).", "r²SCAN+rVV10+SOC single point with density of states (13 atoms, 48 k-points, 384-point k-mesh for the density of states): 27 min on 16 vCPUs (Intel Xeon).", "Together these used 45 vCPU-hours."]}}